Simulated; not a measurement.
{"formula": "SrGa2O4", "space_group": "P2_1/c", "property": "lattice thermal conductivity", "of": {"temperature_K": 600}, "method": {"name": "the phonons' Boltzmann equation with three-phonon, four-phonon and isotope scattering, and wave-like tunnelling between branches, on forces from r²SCAN", "program": "The DFT code, phono3py 4.13 and FourPhonon 1.3, with our own scripts for the force constants", "known_error": "In our test of r²SCAN near 300 K on 7 crystals with such strongly damped phonons, it was typically a factor of 1.4 from the measured value, and mostly too low."}, "notes": ["The crystal is taken as perfectly ordered, and any mixing of its elements on one kind of site, as in a solid solution, would usually lower the conductivity, and greatly if their masses differ widely.", "The conductivity is a mean over directions, for the perfect lattice as it is at 0 K, whether or not that survives to this temperature.", "The force constants were fitted to the forces in 70 randomly displaced supercells, with Born charges found by perturbation theory with r²SCAN.", "The strongest bonds set the cubic forces' share, which says little of a loosely held atom.", "The carriers' medians are weighted by the heat that each mode carries, and that of the free path needn't be the product of the other two. These medians follow whichever modes still carry the heat, so more scattering can raise them.", "Branches are counted from the lowest at each wavevector.", "The phonons' mesh has 75 wavevectors, and a listed mode's share of the heat is that of all its equivalent wavevectors together. The modes nearest Γ also stand for the longer waves that the mesh misses, so their shares, and those of the lowest frequencies, depend on the mesh. The four-phonon rates are sampled at random, so the lifetime and share of a mode that is scattered mostly that way can be far off.", "Tunnelling between branches is in the conductivity, and is left out of the shares of the heat and of the medians.", "An element's sites are numbered in the order in which the structure lists them.", "Wavevectors q are in the reciprocal axes of the conventional cell.", "The remaining notes are on the crystal's structure and ground state.", "The gap in r²SCAN is typically 20 to 30% too narrow, by our tests."], "caution": "Some of these results are doubtful; see the notes after them.", "structure": {"cell": {"a": 8.119, "b": 10.752, "c": 12.002, "beta": 131.05}, "sites": [["Sr", "4e", 0.2035, 0.1532, 0.1994], ["Sr", "4e", 0.2208, 0.6089, 0.2256], ["Ga", "4e", 0.1683, 0.1144, 0.905], ["Ga", "4e", 0.2585, 0.6142, 0.9296], ["Ga", "4e", 0.3486, 0.1371, 0.5677], ["Ga", "4e", 0.4025, 0.6348, 0.593], ["O", "4e", 0.0829, 0.5353, 0.7498], ["O", "4e", 0.1056, 0.2413, 0.4542], ["O", "4e", 0.1852, 0.7164, 0.4163], ["O", "4e", 0.2449, 0.5197, 0.0524], ["O", "4e", 0.3165, 0.0266, 0.0794], ["O", "4e", 0.3144, 0.1165, 0.8355], ["O", "4e", 0.4524, 0.135, 0.472], ["O", "4e", 0.4637, 0.7176, 0.7516]], "relaxed_in": "r²SCAN", "starting_structure": "a calculated one from the Materials Project"}, "values": {"conductivity_W_per_m_K": 1.1, "conductivity_by_axis_W_per_m_K": {"a": 1.1, "b": 1.1, "c": 1.1}, "principal_conductivities_W_per_m_K": [1.1, 1.1, 1.1], "isotopically_pure_conductivity_W_per_m_K": 1.1, "conductivity_in_100_nm_grains_W_per_m_K": 1.1, "conductivity_by_axis_within_one_100_nm_grain_W_per_m_K": {"a": 1.0, "b": 1.1, "c": 1.0}, "frequency_below_which_heat_is_carried_in_100_nm_grains_cm-1": {"50%": 42, "90%": 240}, "percent_of_heat_by_the_lowest_three_branches_in_100_nm_grains": 62, "lattice_thermal_diffusivity_mm2_per_s": 0.4, "isochoric_heat_capacity_MJ_per_m3_K": 2.72, "heat_carriers": {"median_free_path_nm": 7.3, "median_speed_km_per_s": 2.4, "median_lifetime_ps": 3.0, "percent_of_heat_capacity_that_carries_half_the_heat": 0.36}, "frequency_below_which_heat_is_carried_cm-1": {"50%": 39, "90%": 220}, "percent_of_heat_by_frequency_cm-1": {"0 to 50": 60, "50 to 100": 18, "100 to 150": 7, "150 to 200": 4, "200 to 250": 3, "250 to 300": 2, "300 to 350": 1, "350 to 400": 0, "400 to 450": 0, "450 to 500": 0, "over 500": 5}, "percent_of_heat_by_branch": {"1": 25, "2": 32, "3": 9, "4": 2, "5": 1, "6": 1, "7 to 168": 29}, "modes_that_carry_the_most_heat": [{"branch": 2, "at": "q = (1/5, 1/5, 0)", "equivalent_wavevectors": 4, "frequency_cm-1": 36, "speed_km_per_s": 2.6, "lifetime_ps": 8.3, "percent_of_heat": 6.5}, {"branch": 2, "at": "q = (1/5, 0, −1/3)", "equivalent_wavevectors": 2, "frequency_cm-1": 27, "speed_km_per_s": 2.7, "lifetime_ps": 11, "percent_of_heat": 5.4}, {"branch": 1, "at": "q = (1/5, 1/5, −1/3)", "equivalent_wavevectors": 4, "frequency_cm-1": 32, "speed_km_per_s": 2.7, "lifetime_ps": 6.8, "percent_of_heat": 5.0}, {"branch": 1, "at": "q = (1/5, 1/5, 0)", "equivalent_wavevectors": 4, "frequency_cm-1": 35, "speed_km_per_s": 2.6, "lifetime_ps": 5.5, "percent_of_heat": 4.4}, {"branch": 2, "at": "q = (0, 1/5, 0)", "equivalent_wavevectors": 2, "frequency_cm-1": 19, "speed_km_per_s": 3.0, "lifetime_ps": 13, "percent_of_heat": 4.0}, {"branch": 3, "at": "q = (0, 1/5, 0)", "equivalent_wavevectors": 2, "frequency_cm-1": 37, "speed_km_per_s": 5.7, "lifetime_ps": 3.5, "percent_of_heat": 3.9}, {"branch": 1, "at": "q = (0, 1/5, 0)", "equivalent_wavevectors": 2, "frequency_cm-1": 16, "speed_km_per_s": 2.4, "lifetime_ps": 16, "percent_of_heat": 3.4}, {"branch": 2, "at": "q = (1/5, 1/5, −1/3)", "equivalent_wavevectors": 4, "frequency_cm-1": 34, "speed_km_per_s": 2.7, "lifetime_ps": 4.4, "percent_of_heat": 3.3}], "heat_capacity_weighted_anharmonic_linewidth_percent_of_frequency": 6.7, "cubic_forces_at_classical_thermal_displacements_percent_of_harmonic": 24, "four_phonon_percent_of_heat_carrying_phonons_scattering": 28, "tunnelling_percent_of_conductivity": 60}, "ground_state": {"method": "r²SCAN", "program": "dft", "energy_above_hull_meV_per_atom": 0, "magnetic_order": "none"}, "notes_on_the_results": {"notes": ["The direction of the lowest principal value lies 8° from a.", "The conductivity would be 18% higher without four-phonon scattering, and unchanged in the relaxation-time approximation.", "Our own correction for the longest sound waves, which phono3py's mesh samples poorly, gives 7% of the conductivity.", "The grains' walls are taken to scatter every phonon. The conductivity in grains includes 0.66 W/(m K) of tunnelling, which was calculated again with the walls' scattering added to the modes' widths. The values by axis within one grain include tunnelling.", "Tunnelling isn't calculated again for the mean values without four-phonon scattering and with one isotope of each element, but is held at 0.66 W/(m K).", "By the fitted force constants, the lowest optical mode at Γ is 49 cm⁻¹, with 39% of its kinetic energy on Ga (14% on Ga3 and 11% on Ga2), 31% on O (14% on O4) and 30% on Sr (27% on Sr2); and the lowest mode of the waves that double the cell, at q = (0, 1/2, 0), is 36 cm⁻¹, moving the atoms mostly along a, with 46% of its kinetic energy on Ga (12% on Ga4 and 11% on Ga1), 30% on Sr (19% on Sr2 and 11% on Sr1) and 24% on O. Under 40 cm⁻¹ the fit can be off by tens of cm⁻¹, and can hide a weak instability. A mode can be low because its atoms are heavy, so these shares needn't show which atom is held most loosely.", "At 600 K its phonons are strongly damped. Heat then also shifts their frequencies, which is left out, and can change the value by a third or more.", "A separate calculation of its harmonic spectrum, by frozen waves, found no imaginary mode at its own wavevectors."]}, "run_times": {"this_property": ["Drawing of randomly displaced supercells: 9 s on 4 vCPUs (AMD EPYC).", "r²SCAN single point, 74 runs: from 13 s (168 atoms, 1 k-point) to 2.2 min (280 atoms, 4 k-points) on 16 vCPUs (AMD EPYC), summing to 48 min.", "r²SCAN DFPT permittivity and Born charges with their ground state (56 atoms, 16 k-points, further k-points of its own for the field's response): 1.8 min on 16 vCPUs (AMD EPYC).", "phono3py and FourPhonon, phonon Boltzmann transport with three-phonon scattering and randomly sampled four-phonon processes, after a fit of force constants to given forces (56 atoms, 75 three-phonon q-points): 21 min on 32 vCPUs (Intel Xeon).", "Together these used 24 vCPU-hours."]}}